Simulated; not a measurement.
{"formula": "Ga7AlO12", "space_group": "P-1", "property": "electronic permittivity and Born charges", "method": {"name": "HSE06 perturbation theory, with the ions held, on the structure from r²SCAN", "program": "dft", "known_error": "In our tests of HSE06 on 19 crystals without moments, the electronic permittivity was typically 2% from the measured one, and at worst 35% too low."}, "notes": ["Those differ slightly, which adds to the error of any difference between the runs, and can by itself fail a check.", "The indices and the reflectance, at normal incidence, hold well below the gap and above the vibrations, and the polarisability is by Clausius and Mossotti's relation. A single permittivity is a mean over directions, and the single index and the reflectance follow from the mean electronic permittivity. The principal indices are listed lowest first, and the birefringence is their spread.", "Tensors have x along a and y in the plane of a and b, and a Born tensor is that of the atom at its site's listed position, with a row for each direction of the field. An element's sites are numbered in the structure's order.", "The structure's stability wasn't tested in HSE06.", "The remaining notes are on the crystal's structure and ground state.", "The gap in r²SCAN is typically 20 to 30% too narrow, by our tests."], "caution": "Some of these results are doubtful; see the notes after them.", "values": {"electronic_permittivity": 3.51, "refractive_index": 1.87, "principal_refractive_indices": [1.854, 1.881, 1.885], "birefringence": 0.031, "reflectance_below_the_gap": 0.092, "electronic_polarisability_Å3_per_formula_unit": 22.5, "electronic_permittivity_tensor": [[3.49, -0.04, 0.03], [-0.04, 3.51, 0.03], [0.03, 0.03, 3.53]], "born_charges_e": [{"site": "Ga1", "mean": 3.28, "tensor": [[3.37, 0.03, -0.02], [0.11, 3.29, 0.23], [-0.1, 0.21, 3.18]]}, {"site": "Ga2", "mean": 2.89, "tensor": [[2.68, -0.12, 0.06], [-0.11, 2.95, -0.07], [0.17, -0.09, 3.03]]}, {"site": "Ga3", "mean": 2.88, "tensor": [[2.71, -0.05, 0.08], [-0.21, 2.93, -0.03], [0.17, -0.12, 3.01]]}, {"site": "Ga4", "mean": 3.28, "tensor": [[3.44, 0.02, 0], [0.1, 3.22, 0.24], [-0.1, 0.17, 3.18]]}, {"site": "Ga5", "mean": 3.29, "tensor": [[3.44, 0, -0.03], [0.08, 3.26, 0.18], [-0.13, 0.18, 3.18]]}, {"site": "Ga6", "mean": 2.9, "tensor": [[2.75, -0.14, 0.13], [-0.19, 2.94, -0.09], [0.05, -0.05, 3.01]]}, {"site": "Ga7", "mean": 2.89, "tensor": [[2.76, -0.15, 0.02], [-0.17, 2.89, -0.15], [0.16, 0, 3.02]]}, {"site": "Al", "mean": 3.12, "tensor": [[3.28, 0.01, -0.02], [0.11, 3.09, 0.24], [-0.12, 0.21, 2.99]]}, {"site": "O1", "mean": -2.17, "tensor": [[-2.05, 0.02, -0.07], [0.01, -2.18, 0.24], [-0.07, 0.25, -2.26]]}, {"site": "O2", "mean": -2.01, "tensor": [[-2.08, 0.31, -0.35], [0.32, -1.9, -0.14], [-0.36, -0.13, -2.06]]}, {"site": "O3", "mean": -1.98, "tensor": [[-1.97, -0.27, 0.36], [-0.25, -2.1, -0.25], [0.37, -0.24, -1.86]]}, {"site": "O4", "mean": -1.97, "tensor": [[-1.96, -0.26, 0.37], [-0.26, -2.09, -0.22], [0.36, -0.25, -1.86]]}, {"site": "O5", "mean": -2.01, "tensor": [[-2.09, 0.31, -0.36], [0.3, -1.88, -0.12], [-0.35, -0.13, -2.06]]}, {"site": "O6", "mean": -2.15, "tensor": [[-2.04, -0.01, -0.07], [-0.03, -2.14, 0.23], [-0.03, 0.24, -2.27]]}, {"site": "O7", "mean": -2.15, "tensor": [[-2.0, 0.07, -0.08], [0.07, -2.18, 0.23], [-0.07, 0.22, -2.26]]}, {"site": "O8", "mean": -2.01, "tensor": [[-2.09, 0.29, -0.36], [0.25, -1.87, -0.12], [-0.33, -0.13, -2.06]]}, {"site": "O9", "mean": -1.97, "tensor": [[-1.99, -0.24, 0.38], [-0.25, -2.09, -0.24], [0.36, -0.24, -1.85]]}, {"site": "O10", "mean": -1.96, "tensor": [[-1.97, -0.23, 0.34], [-0.21, -2.06, -0.26], [0.32, -0.26, -1.85]]}, {"site": "O11", "mean": -2.01, "tensor": [[-2.12, 0.33, -0.34], [0.3, -1.91, -0.13], [-0.29, -0.11, -2.01]]}, {"site": "O12", "mean": -2.15, "tensor": [[-2.08, 0.06, -0.04], [0.03, -2.18, 0.26], [-0.01, 0.26, -2.2]]}]}, "structure": {"cell": {"a": 7.48, "b": 7.593, "c": 8.363, "alpha": 72.73, "beta": 75.3, "gamma": 67.4}, "sites": [["Ga", "2i", 0.0273, 0.291, 0.2881], ["Ga", "2i", 0.0935, 0.0899, 0.7048], ["Ga", "2i", 0.1635, 0.6586, 0.0444], ["Ga", "2i", 0.2259, 0.4576, 0.4614], ["Ga", "2i", 0.2768, 0.0415, 0.0368], ["Ga", "2i", 0.3427, 0.8434, 0.4545], ["Ga", "2i", 0.4102, 0.4113, 0.7969], ["Al", "2i", 0.4709, 0.21, 0.2102], ["O", "2i", 0.0376, 0.3103, 0.5267], ["O", "2i", 0.0516, 0.276, 0.0557], ["O", "2i", 0.1235, 0.8831, 0.618], ["O", "2i", 0.1249, 0.8677, 0.1315], ["O", "2i", 0.197, 0.4721, 0.6954], ["O", "2i", 0.2207, 0.4358, 0.2195], ["O", "2i", 0.2924, 0.0622, 0.2753], ["O", "2i", 0.3099, 0.0189, 0.8047], ["O", "2i", 0.3752, 0.6338, 0.3697], ["O", "2i", 0.3802, 0.6229, 0.878], ["O", "2i", 0.4496, 0.2231, 0.4359], ["O", "2i", 0.4619, 0.1936, 0.9779]], "relaxed_in": "r²SCAN", "starting_structure": "an ordered model of a disordered alloy, made by putting other elements into a structure from the Materials Project or the Crystallography Open Database and relaxing it with the learned potential PET-OMat"}, "ground_state": {"method": "r²SCAN", "program": "dft", "energy_above_hull_meV_per_atom": 2, "magnetic_order": "none"}, "notes_on_the_results": {"notes": ["The field's k-mesh was a little too coarse. So HSE06's response is corrected by two thirds of the change that r²SCAN shows from that mesh to a converged one, since HSE06's electronic permittivity changed by about that share in our tests. Uncorrected, the mean electronic permittivity is 3.48."]}, "run_times": {"this_property": ["HSE06 single point (40 atoms, 8 k-points): 26 s on 16 vCPUs (AMD EPYC).", "HSE06 DFPT permittivity and Born charges with their ground state (40 atoms, 8 k-points): 20 min on 16 vCPUs (AMD EPYC).", "r²SCAN DFPT permittivity and Born charges with their ground state (40 atoms, 8 k-points): 2.1 min on 16 vCPUs (AMD EPYC).", "r²SCAN DFPT permittivity and Born charges with their ground state (40 atoms, 3×3×3 k-mesh, 3×3×3 k-mesh for the density and further k-points of its own for the field's response): 1.9 min on 16 vCPUs (AMD EPYC).", "Together these used 6.4 vCPU-hours."]}}